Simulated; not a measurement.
{"formula": "MgSn5Te6", "space_group": "C2/m", "property": "relaxed structure and formation energy", "method": {"name": "r²SCAN+rVV10", "program": "our DFT code"}, "notes": ["A learned potential took the relaxation's first steps, and DFT finished it. No distortion of lower symmetry was looked for, except any that an order of spins or orbitals brings, so the crystal may be unstable against one.", "The values with spin–orbit coupling rest on a further run, with no atom moved. All the others leave it out. In our tests on six compounds, our DFT code and VASP differed by 0.01 eV per atom on average in the coupling's effect on the formation energy.", "The hull is built from a list of measured and predicted phases of these elements, in the same method. Most of those were relaxed by a learned potential and then loosely by DFT, which in a few left the potential's cell as it was.", "A label such as Sn1 counts that element's sites, in the structure's order.", "The formation energy is relative to hcp Mg, grey Sn and trigonal Te.", "Our list of phases has no other structure of this formula, so none was compared."], "caution": "Some of these results are doubtful; see the notes after them.", "structure": {"cell": {"a": 7.681, "b": 13.292, "c": 7.7, "beta": 109.5}, "sites": [["Mg", "2a", 0, 0, 0], ["Sn", "2d", 0, 0.5, 0.5], ["Sn", "4g", 0, 0.3329, 0], ["Sn", "4h", 0, 0.166, 0.5], ["Te", "4i", 0.2407, 0, 0.7546], ["Te", "8j", 0.2408, 0.1602, 0.2406]], "relaxed_in": "r²SCAN+rVV10", "before_relaxation": {"source": "a calculated one from the Alexandria database", "space_group": "C2/m", "cell": {"a": 7.762, "b": 13.443, "c": 7.776, "beta": 109.48}, "sites": [["Mg", "2a", 0, 0, 0], ["Sn", "2d", 0, 0.5, 0.5], ["Sn", "4g", 0, 0.3323, 0], ["Sn", "4h", 0, 0.1664, 0.5], ["Te", "4i", 0.2396, 0, 0.7562], ["Te", "8j", 0.2404, 0.1599, 0.2409]]}}, "values": {"formation_energy_eV_per_atom": -0.388, "energy_above_hull_meV_per_atom": 20, "cohesive_energy_eV_per_atom": 3.24, "band_gap_eV": 0.22, "gap_is_direct": false, "least_direct_gap_eV": 0.45, "density_g_per_cm3": 6.2, "volume_Å3_per_atom": 30.88, "magnetic_order": "none", "formation_energy_with_spin_orbit_eV_per_atom": -0.375, "band_gap_with_spin_orbit_eV": 0.17, "least_direct_gap_with_spin_orbit_eV": 0.23, "dimensions_of_bonding": 3, "is_polar": false, "nearest_neighbours_Å": {"Mg–Te": 3.02, "Sn–Te": 3.12}, "neighbours": {"Mg": "6 Te (4 at 3.02 and 2 at 3.05 Å) [MgTe₆ octahedron]", "Sn1": "6 Te (4 at 3.14 and 2 at 3.23 Å) [SnTe₆ octahedron, angles 86 to 94°]", "Sn2": "6 Te (4 at 3.14 and 2 at 3.16 Å) [SnTe₆ octahedron, angles 86 to 92°]", "Sn3": "6 Te (2 at 3.12, 2 at 3.14 and 2 at 3.26 Å) [SnTe₆ octahedron]", "Te1": "1 Mg at 3.05 Å and 5 Sn (2 at 3.12, 2 at 3.16 and 1 at 3.23 Å)", "Te2": "1 Mg at 3.02 Å and 5 Sn (4 at 3.14 and 1 at 3.26 Å)"}, "lowest_mixture_of_other_formulas": [{"formula": "SnTe", "space_group": "Fm-3m", "share_of_atoms": 0.833, "formation_energy_eV_per_atom": -0.283, "structure_is_from": "the Materials Project"}, {"formula": "MgTe", "space_group": "P6_3mc", "share_of_atoms": 0.167, "formation_energy_eV_per_atom": -1.029, "structure_is_from": "the Materials Project"}], "energy_above_that_mixture_meV_per_atom": 20}, "notes_on_the_results": {"notes": ["With a gap as narrow as this crystal's, r²SCAN+rVV10 can put the wrong valley lowest, as it does in Ge.", "Through its 6 Te, Mg shares edges with 12 Sn, and corners with 6 Sn. Through their 6 Te, Sn1 and Sn3 each share edges with 2 Mg and 10 Sn, and corners with 2 Mg and 4 Sn (Sn–Te–Sn 176 to 177°). Through its 6 Te, Sn2 shares edges with 3 Mg and 9 Sn, and corners with 6 Sn (Sn–Te–Sn 176 to 177°).", "The relaxed crystal is itself among the listed phases, one from Alexandria.", "No moments survive from a start with parallel spins.", "The band gap is indirect, from the zone-boundary point k = (0, 1, 0) to the zone-boundary point k = (0, 1, 0.5). The least direct gap lies at the zone-boundary point k = (0, 1, 0). Here k is in the reciprocal axes of the conventional cell.", "Spin–orbit coupling changes the gap by at most a third, and on average narrows the direct gaps by under a third of the least one, so the bands are taken not to be inverted by it.", "In r²SCAN+rVV10, a gap as narrow as this crystal's is often half the real one, or less."], "on_the_method": {"known_error": "On compounds with a large volume per atom in our tests, it missed measured formation enthalpies by 0.06 eV per atom and volumes by 1.7% on average. Its competing phases and elements may have used any of our builds. Put on one zero, their energies agreed within 0.13 meV per atom in nine of ten, but about one magnetic run in fifty ended in another state."}}, "run_times": {"relaxation_and_ground_state": ["The learned potential PET-MAD, first guess at the structure, which DFT may not use (12 atoms): 10 s on 4 vCPUs (Intel Xeon).", "Our DFT code, r²SCAN+rVV10 single point, 2 runs (12 atoms): 16 s (32 k-points) and 17 s (3×3×3 k-mesh, spin-polarised) on 4 vCPUs.", "Our DFT code, r²SCAN+rVV10 single point (12 atoms, 96 k-points): 9 s on 16 vCPUs (AMD EPYC).", "Our DFT code, r²SCAN+rVV10 relaxation (12 atoms, 60 k-points, 6 steps): 9 s on 16 vCPUs (AMD EPYC).", "Our DFT code, r²SCAN+rVV10 single point with band energies, 3 runs (12 atoms, 4×4×4 k-mesh): from 8 s (bands at 22 k-points) to 14 s (bands at 58 k-points) on 16 vCPUs (AMD EPYC), summing to 35 s.", "Our DFT code, r²SCAN+rVV10+SOC single point with band energies, 2 runs (12 atoms, 32 k-points): 15 s (bands at 11 k-points) and 37 s (with a search for the band edges over many further k-points) on 16 vCPUs.", "Together these used 31 vCPU-minutes."]}}